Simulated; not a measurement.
{"formula": "CaGe2F6", "space_group": "C2/c", "property": "electric field gradients and quadrupole couplings", "method": {"name": "r²SCAN", "program": "dft", "known_error": "In our tests on 74 crystals, 83 quadrupole couplings of various elements lay typically 10% from the measured ones, and within 25% four times in five, though small ones can be far off."}, "notes": ["The gradients are for atoms at rest. Vzz is the tensor's principal value of largest size. A coupling is the size of eQVzz/h, for the isotope's tabulated quadrupole moment Q (Stone, IAEA, INDC(NDS)-0833, 2021). A site's number counts its element's sites in the structure's order.", "The remaining notes are on the crystal's structure and ground state.", "The gap of a halide in r²SCAN is typically 25 to 35% too narrow, by our tests."], "caution": "Some of these results are doubtful; see the notes after them.", "values": {"sites": {"Ca": {"Vzz_1e21_V_per_m2": 1.89, "asymmetry": 0.81, "Vzz_axis": "along b", "isotope": "43Ca", "quadrupole_coupling_size_MHz": 1.86, "highest_NQR_line_MHz": 0.371}, "Ge": {"Vzz_1e21_V_per_m2": -18.2, "asymmetry": 0.03, "isotope": "73Ge", "quadrupole_coupling_size_MHz": 86.3, "highest_NQR_line_MHz": 14.4}, "F1": {"Vzz_1e21_V_per_m2": 9.93, "asymmetry": 0.03}, "F2": {"Vzz_1e21_V_per_m2": 10.4, "asymmetry": 0.16}, "F3": {"Vzz_1e21_V_per_m2": 10.8, "asymmetry": 0.08}}}, "structure": {"cell": {"a": 11.062, "b": 8.427, "c": 8.383, "beta": 113.55}, "sites": [["Ca", "4e", 0, 0.236, 0.25], ["Ge", "8f", 0.3259, 0.3306, 0.232], ["F", "8f", 0.1204, -0.0384, 0.7029], ["F", "8f", 0.1589, 0.3834, 0.2176], ["F", "8f", 0.1229, 0.2279, 0.5378]], "relaxed_in": "r²SCAN", "starting_structure": "a calculated one from the Alexandria database"}, "ground_state": {"method": "r²SCAN", "program": "dft", "energy_above_hull_meV_per_atom": 62, "magnetic_order": "none"}, "notes_on_the_results": {"notes": ["Where the asymmetry is near 1, Vzz's sign and axis say little.", "The remaining notes are on the crystal's structure and ground state.", "The crystal's relaxation moved far from the starting structure.", "Another structure of this formula, one built by analogy in space group P-1, lies 27 meV per atom below the crystal."]}, "run_times": {"this_property": ["r²SCAN single point with electric field gradients (18 atoms, 120 k-points): 10 s on 16 vCPUs (AMD EPYC)."]}}